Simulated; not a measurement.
{"material": "amorphous Zn₀.₆Al₀.₄O₁.₂ on Si₃Ge", "family": "amorphous insulators on silicon, germanium and other cubic channels", "design": {"channel": "Si3Ge", "host": "Zn", "guest": "Al", "share": 0.4, "nitrogen": 0}, "what": "one cell of amorphous Zn₀.₆Al₀.₄O₁.₂", "formula": "Al24Zn36O72", "method": "Quenched from the melt with the learned potential PET-MAD, which also gave the vibrations, and relaxed with its cell in r²SCAN (our DFT code). The gap with vibrations is from one snapshot, so its difference from the gap at rest is noisy. A gap is at Γ. It passes over one filled level for every 20 anions, and up to as many empty ones that are spread over fewer than ten atoms. The optical permittivity is from r²SCAN in VASP.", "check_against_measurements": {"summary": "This method failed its check, against internal photoemission from one group on 12 channels and photoemission from seven groups on silicon. Between channels, a change in the insulator's conduction edge over the channel's valence edge was 0.68 eV off (root mean square), where 0.5 was allowed and predicting no change gives 0.70. A change of insulator was 0.69 eV off for electrons, against 0.64, and 0.87 for holes, against 0.92. Without silica, both were about twice as far off as predicting no change. Against internal photoemission, the conduction edges of insulators other than silica lay 0.5 eV too low on silicon, on average, and 0.5 eV too high on germanium. Barriers for holes were 0.7 eV too high on average, and Al₂O₃'s and HfO₂'s on silicon 0.9 to 2.3 eV too high. Nine of the alloy channels weren't compared, SiGe among them. The channel's gap, which the barrier for electrons subtracts, is unchecked, as are the density, the permittivity and the bonds.", "properties": {}}, "caveats": ["By our own rule, a cell is partly crystallised if its cations' strongest Bragg peak is over half a perfect crystal's. Glassy ones have 0.15 to 0.4 of it, and some lie between.", "The hybrid's gaps of these glasses can miss those of real films by about 2 eV either way. Silica's is 9.9 eV against a measured 8.9 (Afanas'ev and Stesmans, 2000)."], "quench_ps": 15.0, "partly_crystallised": false, "density_g_cm3": 4.035, "optical_permittivity_zz": 3.126, "gap_ev": {"r2scan": 2.348, "hse06": 3.571, "dielectric_dependent_pbe0": 4.996, "dielectric_dependent_pbe0_with_vibrations": 4.568}, "cations": {"Al": {"anions_around": 4.042, "median_bond_angstrom": 1.762}, "Zn": {"anions_around": 3.806, "median_bond_angstrom": 1.977}}, "largest_force_left_ev_angstrom": 0.03, "structure_from_learned_potential": {"lattice_angstrom": [[11.945, 0.0, 0.0], [0.0, 11.945, 0.0], [0.0, 0.0, 11.945]], "sites_fractional": [["Al", 0.8736, 0.8856, 0.7518], ["Al", 0.0812, 0.2476, 0.6186], ["Zn", 0.1092, 0.7978, 0.5119], ["O", 0.849, 0.5771, 0.5267], ["O", 0.1303, 0.1539, 0.7228], ["Al", 0.8698, 0.0928, 0.6022], ["Zn", 0.2705, 0.2748, 0.4041], ["Al", 0.4716, 0.685, 0.2217], ["Zn", 0.7081, 0.8188, 0.895], ["O", 0.0008, 0.365, 0.6697], ["O", 0.4363, 0.9986, 0.9938], ["Al", 0.1044, 0.3624, 0.2266], ["O", 0.6718, 0.3727, 0.9157], ["O", 0.5166, 0.2251, 0.1007], ["O", 0.5126, 0.561, 0.9373], ["O", 0.9102, 0.7511, 0.708], ["O", 0.9303, 0.7905, 0.4884], ["O", 0.5179, 0.0679, 0.7726], ["Zn", 0.5614, 0.9235, 0.0367], ["Zn", 0.2823, 0.4298, 0.8648], ["Al", 0.2279, 0.628, 0.7172], ["O", 0.2682, 0.7424, 0.9346], ["Zn", 0.2625, 0.7815, 0.2954], ["O", 0.1192, 0.6184, 0.8201], ["O", 0.9764, 0.5931, 0.2775], ["Al", 0.268, 0.0129, 0.4652], ["Zn", 0.465, 0.8973, 0.3412], ["O", 0.5467, 0.7824, 0.9364], ["O", 0.596, 0.6563, 0.1402], ["Zn", 0.8569, 0.3452, 0.7614], ["O", 0.4247, 0.3598, 0.8778], ["Zn", 0.1034, 0.9873, 0.6997], ["O", 0.5623, 0.4808, 0.7182], ["Al", 0.6346, 0.6852, 0.4266], ["Zn", 0.9627, 0.4681, 0.5493], ["Zn", 0.0621, 0.4682, 0.7867], ["Zn", 0.3361, 0.9315, 0.1089], ["Zn", 0.4626, 0.462, 0.3666], ["O", 0.3974, 0.0861, 0.4856], ["O", 0.7385, 0.6528, 0.9329], ["Al", 0.0213, 0.2875, 0.973], ["Al", 0.5462, 0.4397, 0.8596], ["O", 0.2009, 0.944, 0.0194], ["O", 0.9386, 0.9883, 0.6763], ["Zn", 0.4172, 0.6937, 0.8802], ["Al", 0.164, 0.639, 0.9579], ["O", 0.959, 0.9622, 0.0665], ["O", 0.561, 0.9449, 0.2233], ["O", 0.7128, 0.8894, 0.0554], ["Zn", 0.88, 0.6496, 0.3814], ["Zn", 0.8426, 0.6391, 0.8043], ["Zn", 0.6211, 0.8127, 0.654], ["O", 0.0445, 0.6856, 0.0327], ["Al", 0.8244, 0.8851, 0.4437], ["Zn", 0.6794, 0.0731, 0.7855], ["Al", 0.4025, 0.0345, 0.855], ["O", 0.8828, 0.1337, 0.295], ["Al", 0.6909, 0.5572, 0.2134], ["O", 0.2396, 0.52, 0.9994], ["O", 0.4049, 0.5586, 0.2422], ["Zn", 0.9448, 0.6015, 0.1246], ["O", 0.3704, 0.508, 0.4937], ["O", 0.7207, 0.9072, 0.7438], ["Al", 0.1049, 0.583, 0.3472], ["O", 0.7585, 0.2749, 0.1224], ["O", 0.7175, 0.6622, 0.6838], ["Zn", 0.2296, 0.4565, 0.5441], ["O", 0.7239, 0.1152, 0.9377], ["O", 0.7826, 0.169, 0.694], ["Al", 0.2218, 0.8748, 0.8896], ["Al", 0.7488, 0.2552, 0.9768], ["O", 0.9988, 0.3262, 0.3229], ["Zn", 0.4249, 0.2379, 0.9788], ["Al", 0.089, 0.0318, 0.0506], ["O", 0.3193, 0.9289, 0.7939], ["O", 0.088, 0.891, 0.8357], ["O", 0.8013, 0.5286, 0.1198], ["Zn", 0.8872, 0.2865, 0.2113], ["O", 0.3184, 0.8965, 0.3919], ["O", 0.2041, 0.7336, 0.6222], ["O", 0.2344, 0.4788, 0.7111], ["O", 0.3412, 0.0586, 0.2103], ["Zn", 0.7021, 0.8633, 0.2125], ["O", 0.0959, 0.0682, 0.1911], ["O", 0.1426, 0.7238, 0.3667], ["O", 0.8306, 0.8952, 0.2982], ["O", 0.4246, 0.3013, 0.3827], ["O", 0.9768, 0.1739, 0.5434], ["O", 0.1836, 0.3007, 0.5317], ["Zn", 0.3375, 0.8262, 0.6475], ["Zn", 0.6772, 0.2738, 0.6182], ["O", 0.9, 0.4955, 0.8411], ["O", 0.8641, 0.8728, 0.8953], ["Zn", 0.999, 0.8237, 0.9626], ["Zn", 0.7906, 0.4861, 0.9645], ["Zn", 0.0201, 0.1788, 0.3883], ["O", 0.184, 0.1113, 0.3909], ["O", 0.5783, 0.1784, 0.556], ["O", 0.3156, 0.1538, 0.8859], ["Zn", 0.8186, 0.0018, 0.9954], ["Zn", 0.74, 0.108, 0.3616], ["O", 0.0226, 0.3467, 0.1039], ["O", 0.0831, 0.1491, 0.9628], ["O", 0.2189, 0.2712, 0.2382], ["O", 0.6135, 0.4478, 0.2717], ["O", 0.4861, 0.8749, 0.602], ["Zn", 0.9374, 0.9994, 0.225], ["O", 0.0937, 0.5254, 0.4812], ["Zn", 0.4945, 0.0393, 0.6151], ["Zn", 0.613, 0.3075, 0.1987], ["O", 0.8853, 0.2843, 0.9173], ["Al", 0.6049, 0.6571, 0.9927], ["Al", 0.6761, 0.5272, 0.631], ["O", 0.3762, 0.6624, 0.7289], ["O", 0.5978, 0.5755, 0.5144], ["Zn", 0.4472, 0.5533, 0.6216], ["O", 0.183, 0.9478, 0.5657], ["O", 0.7193, 0.7891, 0.5027], ["Al", 0.1789, 0.1917, 0.8537], ["O", 0.5239, 0.7407, 0.3495], ["Al", 0.8349, 0.7095, 0.5885], ["Al", 0.4977, 0.1883, 0.435], ["Zn", 0.4988, 0.0987, 0.1951], ["O", 0.7582, 0.4031, 0.641], ["O", 0.7969, 0.0208, 0.493], ["Al", 0.2179, 0.1246, 0.2464], ["O", 0.132, 0.3344, 0.8792], ["O", 0.7311, 0.6537, 0.3185], ["O", 0.5974, 0.1631, 0.324], ["O", 0.1697, 0.4925, 0.2496], ["O", 0.3702, 0.7847, 0.178], ["Zn", 0.2925, 0.5163, 0.1461]]}, "structure_after_r2scan": {"lattice_angstrom": [[11.838, 0.296, 0.218], [0.296, 11.93, 0.308], [0.218, 0.308, 12.12]], "sites_fractional": [["Al", 0.8778, 0.8759, 0.7466], ["Al", 0.0776, 0.2471, 0.6198], ["Zn", 0.093, 0.7359, 0.5002], ["O", 0.8506, 0.5671, 0.5338], ["O", 0.1229, 0.1559, 0.7287], ["Al", 0.8751, 0.0842, 0.5995], ["Zn", 0.2588, 0.2743, 0.3961], ["Al", 0.4677, 0.6898, 0.2239], ["Zn", 0.7137, 0.8184, 0.9011], ["O", 0.0017, 0.3678, 0.6736], ["O", 0.4487, 0.0212, 0.9919], ["Al", 0.0955, 0.3671, 0.2187], ["O", 0.6717, 0.3774, 0.9189], ["O", 0.5127, 0.233, 0.0986], ["O", 0.5077, 0.5664, 0.9398], ["O", 0.909, 0.7404, 0.7033], ["O", 0.9317, 0.7823, 0.4895], ["O", 0.5203, 0.0674, 0.7612], ["Zn", 0.5618, 0.9209, 0.0405], ["Zn", 0.2803, 0.4262, 0.8645], ["Al", 0.2236, 0.6354, 0.7154], ["O", 0.2679, 0.732, 0.9471], ["Zn", 0.2603, 0.8002, 0.2962], ["O", 0.1207, 0.6203, 0.8252], ["O", 0.9714, 0.5976, 0.2711], ["Al", 0.2797, 0.0172, 0.4736], ["Zn", 0.4596, 0.901, 0.3344], ["O", 0.5456, 0.7882, 0.9395], ["O", 0.5906, 0.6506, 0.1399], ["Zn", 0.8559, 0.3538, 0.767], ["O", 0.4263, 0.359, 0.884], ["Zn", 0.112, 0.9851, 0.706], ["O", 0.5537, 0.4915, 0.7269], ["Al", 0.6304, 0.6875, 0.4272], ["Zn", 0.9808, 0.4672, 0.5487], ["Zn", 0.064, 0.4724, 0.7861], ["Zn", 0.3442, 0.9492, 0.1059], ["Zn", 0.4549, 0.4625, 0.363], ["O", 0.4119, 0.0831, 0.4715], ["O", 0.7372, 0.6485, 0.9383], ["Al", 0.0189, 0.2908, 0.9731], ["Al", 0.5417, 0.4439, 0.8665], ["O", 0.2089, 0.9448, 0.0246], ["O", 0.9506, 0.977, 0.6717], ["Zn", 0.4184, 0.705, 0.872], ["Al", 0.163, 0.6321, 0.9605], ["O", 0.9594, 0.9674, 0.0673], ["O", 0.5606, 0.9496, 0.2176], ["O", 0.7178, 0.8856, 0.0538], ["Zn", 0.8639, 0.596, 0.3803], ["Zn", 0.8359, 0.6359, 0.8053], ["Zn", 0.6243, 0.8098, 0.659], ["O", 0.0405, 0.6815, 0.0346], ["Al", 0.8279, 0.8799, 0.4408], ["Zn", 0.6791, 0.0676, 0.7854], ["Al", 0.4086, 0.0332, 0.8515], ["O", 0.8859, 0.1434, 0.298], ["Al", 0.6835, 0.55, 0.2148], ["O", 0.2363, 0.5066, 0.002], ["O", 0.3934, 0.5683, 0.2422], ["Zn", 0.9359, 0.5978, 0.1209], ["O", 0.3759, 0.5111, 0.4963], ["O", 0.7237, 0.8993, 0.7438], ["Al", 0.1046, 0.5859, 0.3289], ["O", 0.7565, 0.2684, 0.1178], ["O", 0.7173, 0.659, 0.6848], ["Zn", 0.2361, 0.4566, 0.5447], ["O", 0.7201, 0.116, 0.9327], ["O", 0.7798, 0.1549, 0.688], ["Al", 0.2314, 0.8705, 0.9037], ["Al", 0.7452, 0.2513, 0.9754], ["O", 0.9849, 0.3412, 0.318], ["Zn", 0.4263, 0.2226, 0.975], ["Al", 0.0914, 0.0306, 0.0557], ["O", 0.3415, 0.9138, 0.8162], ["O", 0.1008, 0.8925, 0.8456], ["O", 0.8008, 0.5154, 0.1263], ["Zn", 0.8798, 0.2947, 0.2059], ["O", 0.3135, 0.8982, 0.3984], ["O", 0.1931, 0.7367, 0.6132], ["O", 0.2325, 0.4851, 0.7069], ["O", 0.3426, 0.0623, 0.2133], ["Zn", 0.7108, 0.8844, 0.2096], ["O", 0.0991, 0.0557, 0.1963], ["O", 0.1394, 0.7241, 0.3429], ["O", 0.8306, 0.9063, 0.2982], ["O", 0.4137, 0.3046, 0.3767], ["O", 0.9767, 0.1777, 0.5463], ["O", 0.1747, 0.3101, 0.527], ["Zn", 0.3348, 0.8378, 0.6463], ["Zn", 0.6782, 0.2691, 0.6177], ["O", 0.9022, 0.4926, 0.8459], ["O", 0.8705, 0.8731, 0.8901], ["Zn", 0.0026, 0.8257, 0.9657], ["Zn", 0.7902, 0.4788, 0.9724], ["Zn", 0.0095, 0.1929, 0.3909], ["O", 0.1826, 0.1104, 0.3991], ["O", 0.583, 0.1861, 0.5441], ["O", 0.3167, 0.1542, 0.8749], ["Zn", 0.8216, 0.001, 0.9883], ["Zn", 0.7425, 0.1105, 0.3686], ["O", 0.0157, 0.3515, 0.0995], ["O", 0.0872, 0.1525, 0.9699], ["O", 0.204, 0.2647, 0.2387], ["O", 0.6064, 0.4398, 0.2724], ["O", 0.4924, 0.8748, 0.602], ["Zn", 0.94, 0.0079, 0.2273], ["O", 0.098, 0.5443, 0.4726], ["Zn", 0.5007, 0.039, 0.6078], ["Zn", 0.6087, 0.3054, 0.1943], ["O", 0.8847, 0.2802, 0.9177], ["Al", 0.5982, 0.6562, 0.9942], ["Al", 0.6716, 0.5273, 0.6399], ["O", 0.3683, 0.6741, 0.7267], ["O", 0.5972, 0.5823, 0.5245], ["Zn", 0.445, 0.5632, 0.6193], ["O", 0.2382, 0.9735, 0.6058], ["O", 0.7201, 0.7843, 0.4942], ["Al", 0.1769, 0.1918, 0.8519], ["O", 0.5193, 0.7406, 0.3471], ["Al", 0.8359, 0.7035, 0.5849], ["Al", 0.5003, 0.1943, 0.4279], ["Zn", 0.5002, 0.1061, 0.1962], ["O", 0.7498, 0.3969, 0.653], ["O", 0.8077, 0.0158, 0.4926], ["Al", 0.2116, 0.1182, 0.2537], ["O", 0.1308, 0.3362, 0.8767], ["O", 0.7217, 0.6352, 0.3205], ["O", 0.6009, 0.1655, 0.3174], ["O", 0.1685, 0.4885, 0.2401], ["O", 0.3753, 0.8017, 0.1801], ["Zn", 0.3002, 0.5172, 0.1392]]}, "run_times": ["r²SCAN and HSE06 on the channel's crystal in our DFT code (8 atoms): 120 s on 16 vCPUs (Intel Xeon).", "melt, quench and vibrations of the glass with PET-MAD, 6 runs (132 atoms): 1,769 to 4,527 s each on 4 vCPUs (AMD EPYC, Intel Xeon).", "r²SCAN relaxation of the glass in our DFT code, 6 runs (132 atoms): 262 to 813 s each on 16 vCPUs (Intel Xeon).", "levels of the glass in our DFT code, once with HSE06 and twice with dielectric-dependent PBE0, 6 runs (132 atoms): 365 to 1,210 s each on 16 vCPUs (AMD EPYC, Intel Xeon).", "melt and quench of the insulator on the channel with PET-MAD, 10 runs (258 atoms): 641 to 1,588 s each on 16 vCPUs (AMD EPYC, Intel Xeon).", "r²SCAN relaxation of the stack in our DFT code, 10 runs (258 atoms): 166 to 544 s each on 16 vCPUs (AMD EPYC, Intel Xeon)."]}